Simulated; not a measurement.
{"material": "amorphous Sb₁₁Se₈₉", "family": "selector and phase-change alloys", "design": {"base": "Se", "second": "Sb", "second_percent": 11, "third": null, "third_percent": 0, "fourth": null, "fourth_percent": 0}, "nominal_atomic_percent": {"Sb": 11.0, "Se": 89.0}, "method": "One cell of this glass. A learned potential (a NEP) made a melt of about 100 atoms at 1400 K. The DFT code then cooled it on r²SCAN+rVV10's own forces, from 1200 to 300 K at 14 K/ps under 0.3 GPa, at Γ, with large-core PAW datasets, a cutoff of 300 eV, a smearing of 0.15 eV, steps of 10 fs and a loose convergence of the electrons. It then relaxed the atoms and the volume at 0 K, with its usual datasets. One cell's values scatter about the glass's. The load was chosen to bring six trial glasses near their measured densities when a learned potential cooled them. So fast a quench leaves more disorder than a real glass has, and the composition may really crystallise or unmix. The DFT code calculated the cells in r²SCAN+rVV10 at Γ, without spin. A cell counts as relaxed if no force is over 0.15 eV/Å. A learned potential proposes how the ions follow a strain or a field, and directions in which it slides are pinned. That can leave one cell's modulus a fifth too high. The moduli are Voigt's averages, an upper bound. Neighbours are counted within 0.4 Å of the sum of their covalent radii but not across four-membered rings, and their means are over the atoms. The mean bond length averages each kind of bond's median. The formation energy is from the elements' crystals, in the same build and at the same cutoff but on their own k-meshes, with no correction. The electrons' responses are plain r²SCAN's. ε∞ and the Born charges are by perturbation theory, on a shifted 2×2×2 mesh. The spectrum is the DFT code's, of independent electrons on a 2×2×2 mesh, with the empty bands raised by HSE06's shift. Tauc's line is fitted where α is 100,000 to 400,000 per cm. The index is at 1550 nm, from that spectrum alone. The index leaves out the defects' absorption, below the Tauc gap or under 0.25 eV in r²SCAN. From that cut up to the foot of the range of Tauc's fit, or to 0.2 eV above the cut if that is higher, ε₂ is capped by a curve of Tauc's form, (1 − cut/E)², which is scaled to meet the spectrum there, so that ε₂ falls to zero with no step. That shape is a choice. The cut, and the share of ε₂ that the cap keeps, are the whole glass's. A nearly gapless cell's index can be a fifth from the others'.", "check_against_measurements": "None of these values has been checked against measurements.", "atoms_in_the_cell": {"Sb": 12, "Se": 91}, "density_g_per_cm3": 4.521, "youngs_modulus_gpa": null, "mean_coordination": 2.117, "mean_bond_length_angstrom": 2.443, "formation_energy_ev_per_atom": 0.011, "static_dielectric_constant": 9.195, "refractive_index": 2.701, "tauc_gap_ev": 1.546, "bulk_modulus_gpa": null, "shear_modulus_gpa": null, "electronic_dielectric_constant": 7.499, "hse06_gap_between_levels_at_gamma_ev": 1.71, "failures": [], "structure_relaxed_by_dft": {"cubic_cell_side_angstrom": 14.699, "positions_angstrom": {"Sb": [[3.992, 3.723, 2.683], [9.01, 9.45, 1.747], [6.363, 12.474, 12.887], [5.337, 1.273, 7.703], [1.53, 14.328, 5.505], [2.586, 10.646, 8.997], [13.552, 10.418, 10.559], [1.607, 8.903, 2.514], [2.43, 11.413, 12.9], [2.82, 3.459, 10.334], [12.444, 12.935, 5.528], [5.43, 12.494, 4.853]], "Se": [[10.426, 3.56, 8.165], [3.732, 13.087, 14.474], [14.167, 4.389, 13.188], [13.777, 11.922, 3.537], [9.327, 3.608, 2.41], [5.231, 7.609, 9.346], [1.193, 9.156, 10.626], [14.463, 7.034, 7.078], [10.503, 1.176, 5.31], [0.429, 12.981, 12.371], [11.177, 11.037, 1.421], [6.981, 2.445, 4.712], [6.609, 9.554, 7.099], [0.824, 8.832, 5.996], [8.175, 12.031, 14.638], [7.076, 8.355, 13.276], [7.507, 0.509, 3.263], [8.444, 0.437, 13.537], [12.12, 8.29, 11.092], [0.63, 12.35, 8.604], [1.937, 0.38, 3.04], [2.69, 12.221, 1.724], [6.772, 4.967, 7.089], [5.079, 9.936, 5.32], [7.308, 12.911, 6.632], [5.748, 7.792, 2.136], [14.349, 9.16, 14.266], [12.834, 8.302, 2.734], [2.297, 7.558, 4.579], [1.592, 3.631, 13.777], [12.081, 1.245, 13.712], [0.372, 3.234, 6.7], [12.54, 7.91, 0.35], [9.56, 1.512, 8.775], [7.292, 11.3, 2.058], [7.567, 2.128, 12.147], [11.365, 8.579, 7.45], [5.706, 9.982, 12.201], [6.578, 14.534, 9.508], [5.102, 2.14, 0.906], [10.104, 10.53, 7.126], [3.899, 6.591, 11.03], [4.912, 6.389, 7.332], [10.092, 12.651, 4.416], [12.902, 1.46, 11.557], [2.052, 1.898, 12.268], [14.514, 2.695, 8.915], [9.689, 6.936, 7.724], [1.119, 11.871, 4.726], [14.574, 5.677, 11.233], [10.532, 13.148, 2.174], [13.899, 12.879, 14.394], [13.741, 10.727, 7.958], [13.218, 4.531, 9.698], [8.937, 6.531, 3.673], [8.304, 4.143, 0.375], [8.964, 10.358, 10.579], [6.365, 11.515, 8.322], [5.685, 1.004, 11.37], [11.211, 2.283, 2.03], [13.906, 0.425, 0.304], [6.509, 3.39, 8.786], [10.601, 9.72, 12.173], [5.55, 7.118, 14.55], [3.862, 10.187, 2.138], [12.178, 6.373, 3.838], [1.905, 6.725, 1.109], [10.21, 11.747, 9.141], [4.656, 2.369, 4.785], [3.109, 1.188, 9.038], [2.372, 4.456, 6.909], [4.834, 4.562, 11.719], [1.578, 6.253, 8.289], [1.603, 2.711, 3.101], [12.18, 14.106, 10.55], [8.832, 6.812, 9.917], [12.762, 0.693, 4.653], [13.744, 4.657, 3.442], [9.392, 6.108, 14.401], [8.807, 13.334, 12.049], [10.316, 3.431, 5.731], [3.669, 13.297, 6.626], [1.465, 7.727, 13.72], [9.56, 4.845, 10.971], [12.908, 3.795, 1.426], [11.514, 0.165, 8.445], [3.613, 12.305, 10.767], [6.573, 6.093, 3.51], [10.938, 5.383, 12.793], [5.47, 0.213, 2.213], [9.085, 8.799, 4.268]]}}, "notes_on_the_results": {"why_null": "Values of youngs_modulus_gpa, bulk_modulus_gpa and shear_modulus_gpa that aren't known to be sound are left out."}, "run_times": ["melt and quench on a learned NEP in LAMMPS, and an anneal on PET-MAD-S 1.6, of which only 4 hot melts are used here, 6 runs (97 to 104 atoms): 907 to 1,005 s each on 4 vCPUs (AMD EPYC).", "r²SCAN+rVV10 dynamics in the DFT code, for one of a quench's four stages, 16 runs (97 to 104 atoms): 2,729 to 6,317 s each on 16 vCPUs (Intel Xeon).", "r²SCAN+rVV10 relaxation, 4 runs (97 to 104 atoms): 154 to 440 s each on 8 vCPUs (AMD EPYC, Intel Xeon).", "r²SCAN+rVV10 elastic constants in the DFT code, with the ions' moves proposed by the learned potential PET-MAD-S 1.6, 4 runs (97 to 104 atoms): 200 to 501 s each on 16 vCPUs (AMD EPYC, Intel Xeon).", "r²SCAN optical spectrum and HSE06 levels in the DFT code, 4 runs (97 to 104 atoms): 243 to 378 s each on 16 vCPUs (Intel Xeon).", "r²SCAN response to a field in the DFT code, 4 runs (97 to 104 atoms): 387 to 1,143 s each on 16 vCPUs (AMD EPYC, Intel Xeon).", "r²SCAN+rVV10 force constants in the DFT code, along moves proposed by the learned potential PET-MAD-S 1.6, 4 runs (97 to 104 atoms): 132 to 204 s each on 16 vCPUs (AMD EPYC, Intel Xeon)."]}